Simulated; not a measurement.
{"formula": "K5AuP2", "space_group": "P6_3/mmc", "property": "point defect", "of": {"defect": "S on P's site"}, "method": {"name": "DD-RSH-CAM supercell at one k-point, with the atoms held where r²SCAN+rVV10 left them after a search in PBEsol, and corrected for its size", "program": "VASP 6.6.1, with our DFT code for the band gap and the permittivities, and pydefect 0.10.1 for the correction", "known_error": "Seventeen donors' levels were 0.19 eV from measured ones on average, but the six deeper than 0.1 eV were 0.4 off and the worst 1.7."}, "notes": ["Charges from +1 to −3 were calculated, in a supercell of 48 atoms whose images lie 9.7 Å apart. There, at one mean-value k-point, away from Γ, VASP relaxed 20 defect structures with PBEsol, and then, with r²SCAN+rVV10, the best at each charge that the defect held. A relaxation stops, often at its first step in the second functional, once it is predicted to gain under 4 meV more in the first or 8 meV in the second, and that gain is counted. One that runs out of steps may have up to 50 meV left. The size correction (after Kumagai and Oba) uses a static permittivity of 7.5 to 19.8 by axis.", "VASP then ran DD-RSH-CAM on four of the defect's structures and on the perfect cell, with the atoms held. Those are the states that were stable in r²SCAN or might become so, and the hybrid hasn't tested any other charge. The valence-band top is the perfect cell's highest level, moved by r²SCAN's step from its k-point to the true top, and the gap of 1.7 eV is DD-RSH-CAM's by our DFT code. These values leave out spin–orbit coupling, which hardly changes the ground state's gap. DD-RSH-CAM's share of exact exchange falls from 100% at short range to 19% at long range, which is the inverse of the crystal's electronic permittivity, and is half way between at 0.4 Å. Where a band edge is made of d levels whose shell isn't full, DD-RSH-CAM's gap can be far too wide: by 1 to 3 eV in the monoxides from MnO to NiO (Liu et al., 2020, J. Phys.: Condens. Matter 32, 015502). In our tests it is 0.7 eV too wide in TiO₂, whose shell is empty, and in LiCoO₂, whose cobalt has no moment, it is 6.5 eV where HSE06 gives 4.2.", "Only the nearest neighbours are listed, so longer bonds may be left out."], "caution": "Some of these results are doubtful; see the notes after them.", "values": {"host_band_gap_eV": 1.69, "stable_charges": [1, 0], "transition_levels": [{"charges": "+1/0", "above_valence_band_eV": null, "below_conduction_band_eV": null}]}, "structure": {"cell": {"a": 5.597, "c": 18.645}, "sites": [["K", "2c", "1/3", "2/3", 0.25], ["K", "4e", 0, 0, 0.1466], ["K", "4f", "1/3", "2/3", 0.049], ["Au", "2d", "1/3", "2/3", 0.75], ["P", "4f", "1/3", "2/3", 0.6221]], "relaxed_in": "r²SCAN+rVV10", "starting_structure": "a measured one from the Crystallography Open Database"}, "ground_state": {"method": "r²SCAN+rVV10", "program": "our DFT code", "energy_above_hull_meV_per_atom": 0, "magnetic_order": "none"}, "notes_on_the_results": {"notes": ["A carrier that is widely spread in r²SCAN isn't shown to be localised in the hybrid. In so small a cell its exchange with itself and the size correction then make its level too deep, so that isn't settled.", "As the Fermi level rises through the gap, the defect's charge goes from +1 to 0. (+1/0) isn't settled, and came out 1.65 eV above the valence-band top and 0.05 eV below the conduction-band bottom. No negative state was found to be stable in the gap (though the crossing (0/−1) lies only 0.45 eV inside the conduction band).", "Counting from the valence-band top, the study from r²SCAN+rVV10's energies, in HSE06's gap of 1.2 eV, has (+1/0) shallow, about 0.041 eV from the conduction-band bottom by a hydrogen-like model.", "At a charge of +1, it has 1 Au at 2.41 Å and 4 K at 3.19 to 3.25 Å, where P had 1 Au at 2.38 Å and 4 K at 3.19 to 3.26 Å. At a charge of 0, with one unpaired electron, it has 1 Au at 2.40 Å and 4 K at 3.11 to 3.30 Å, where P had 1 Au at 2.38 Å and 4 K at 3.19 to 3.26 Å.", "At a charge of −1 the extra electrons spread widely from each of the search's usual starting structures that settled in PBEsol, whose conduction band lies too low. So three distorted starting structures were relaxed again at a k-point where that band lies 0.21 eV higher. The lowest structure that kept those electrons localised gave no such state back at the usual k-point, with its atoms held. A DX centre isn't ruled out.", "The remaining notes are on the crystal's structure and ground state.", "At its size, the gap in r²SCAN+rVV10 is typically 20 to 40% too narrow, by our tests, and can be under half the real one."]}, "run_times": {"this_property": ["Our DFT code, r²SCAN DFPT permittivity and Born charges with their ground state (16 atoms, 72 k-points, further k-points of its own for the field's response): 51 s on 16 vCPUs (AMD EPYC).", "Our DFT code, RPA@r²SCAN dielectric matrix at one q-point with its ground state (16 atoms, 4 k-points, 2,110 empty bands, 100 eV screening cutoff): 70 s on 16 vCPUs (AMD EPYC).", "Our DFT code, DD-RSH-CAM single point (16 atoms, 50 k-points): 93 s on 32 vCPUs (Intel Xeon).", "Our DFT code, DD-RSH-CAM's screened stand-in single point with band energies (16 atoms, 50 k-points, bands at 1 k-point): 2.0 min on 32 vCPUs (Intel Xeon).", "Our DFT code, r²SCAN single point, 2 runs (16 atoms): 14 s (32 k-points) and 22 s (98 k-points) on 4 vCPUs (AMD EPYC).", "Our DFT code, r²SCAN single point with band energies (16 atoms, 72 k-points, bands at 47 k-points): 10 s on 16 vCPUs (AMD EPYC).", "Our DFT code, r²SCAN single point with band energies (16 atoms, 72 k-points, bands at 8 k-points): 22 s on 4 vCPUs (AMD EPYC).", "Our DFT code, HSE06 single point with band energies (16 atoms, 50 k-points, bands at 1 k-point): 73 s on 32 vCPUs (AMD EPYC).", "Our DFT code, r²SCAN single point with band energies (16 atoms, 54 k-points, bands at 4 k-points): 12 s on 4 vCPUs (AMD EPYC).", "Our DFT code, r²SCAN DFPT Γ-point phonons, permittivity and Born charges with their ground state (16 atoms, 72 k-points, further k-points of its own for the field's response): 91 s on 16 vCPUs (AMD EPYC).", "Our DFT code, r²SCAN DFPT Γ-point phonons with their ground state (16 atoms, 243 k-points): 1.7 min on 16 vCPUs (AMD EPYC).", "pydefect, finite-size charge corrections, 27 runs: 2 to 4 s each on 4 vCPUs, summing to 67 s.", "Its runs, timed or not, include those on the perfect crystal, and the semilocal search for the defect's structures."]}}